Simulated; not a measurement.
{"formula": "Cd2Sn2SbP3", "space_group": "C2", "property": "Mössbauer parameters", "of": {"nucleus": "121Sb"}, "method": {"name": "r²SCAN+rVV10", "program": "dft", "known_error": "In our tests its isomer shifts missed 16 measured ones by 0.5 mm/s on average, and its quadrupole couplings missed 83 measured ones of various elements, three of them Sb's, by 10% in the median."}, "notes": ["The parameters are for atoms at rest. Velocities are for the γ ray of 37.13 keV. The coupling is eQVzz, for the ground level's tabulated quadrupole moment Q of −543 mb (Stone, IAEA, INDC(NDS)-0833, 2021).", "The isomer shift is against InSb, from the density at the nucleus by a straight line that is fitted to the measured shifts of 16 sites. In our tests that line put InSb itself at +0.47 mm/s, and not at zero. How well it ranks similar crystals hasn't been tested.", "Spin–orbit coupling is left out, which can move the gradients at and beside Sn and Sb. In our tests it moved some heavy elements' by next to nothing, and Bi's in Bi₂Se₃ by over half.", "The remaining notes are on the crystal's structure and ground state.", "The ground state's two gaps alone don't show whether spin–orbit coupling has inverted the bands."], "caution": "The crystal's structure or ground state is in some doubt; see the notes after the results.", "structure": {"cell": {"a": 13.273, "b": 6.029, "c": 6.097, "beta": 116.65}, "sites": [["Cd", "4c", 0.1358, 0, 0.8632], ["Sn", "4c", 0.1286, 0.5332, 0.3909], ["Sb", "2a", 0, 0.2603, 0], ["P", "2b", 0, 0.7672, 0.5], ["P", "4c", 0.2505, 0.2739, 0.7393]], "relaxed_in": "r²SCAN+rVV10", "starting_structure": "a calculated one from the Open Quantum Materials Database"}, "values": {"sites": {"Sb": {"isomer_shift_mm_per_s": 0.06, "quadrupole_coupling_mm_per_s": 11.67, "Vzz_1e21_V_per_m2": -26.6, "asymmetry": 0.65, "Vzz_axis": "at 87° to its shortest bond (to Sn)"}}}, "ground_state": {"method": "r²SCAN+rVV10", "program": "dft", "energy_above_hull_meV_per_atom": 25, "magnetic_order": "none"}, "notes_on_the_results": {"notes": ["By Löwdin's projections, Sb's valence shell holds 1.69 s and 3.89 p electrons, of which the p orbital along the axis of Vzz holds 1.60 electrons, and the two across it 1.15 each on average. These counts move charge from anions to cations, so they compare only between sites with like neighbours, and to about 0.03 electron. In our tests such counts followed large changes of a gradient, but not always those of about 10%. In a few test crystals an s electron was worth about −19 mm/s of shift, and a p electron +1.", "The remaining notes are on the crystal's structure and ground state.", "In r²SCAN+rVV10, a gap as narrow as this crystal's is often half the real one, or less."]}, "run_times": {"this_property": ["r²SCAN+rVV10 single point with electric field gradients (8 atoms, 200 k-points): 25 s on 4 vCPUs (AMD EPYC).", "r²SCAN+rVV10 single point (8 atoms, 200 k-points): 37 s on 4 vCPUs (AMD EPYC).", "Together these used 4.1 vCPU-minutes."]}}